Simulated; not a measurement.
{"film": "amorphous In–Ga–Zn oxide (In:Ga:Zn = 1:3:6)", "defect": "an added water molecule", "series": "Water molecules in amorphous In–Ga–Zn oxide (In:Ga:Zn = 1:3:6), from site to site", "method": "Plane-wave PAW DFT in our DFT code, at the one k-point (¼, ¼, ¼) and at the film's own fixed lattice. r²SCAN found the structures, with the middle of a smooth cutoff at 330 eV in the searches and then at 540 eV. HSE06, DD-PBE0 and HISS are single points at those structures, at 510 eV. DD-PBE0 has 1/ε∞ = 0.288 of exact exchange, by the film's calculated ε∞, and HISS is a double range-separated hybrid. An even number of electrons was relaxed without spin, and then tested for a lower magnetic state in r²SCAN, but not in the hybrids. \"HSE06, relaxed\" is no single point, but has each structure converged again in HSE06. At each charge DFT relaxed starting structures about the site. Where a first round of those gave a form of the wanted sort, with an even number of electrons, a learned potential proposed more. The lowest form of that sort was taken, which needn't be the lowest in the cell. Where hops were searched, it then settled, step by step, into any lower minimum that it reaches with its charge kept, either over less than 0.2 eV or, if that minimum is no hop away, by a way no higher than its lowest hop. The film wasn't annealed about it. Only the neutral molecule was searched, whole or split into two hydroxyls. For those, each H in turn was also tried on every O within 6 Å of the chosen one, so they needn't be neighbours. The first starts lay within about 3.5 Å of the chosen O, and were followed wherever they relaxed to. No dispersion correction was added, which would lower a molecule's energy in the film. Its turning and rattling are treated as harmonic vibrations, which is crude in a wide void. A formation energy counts from the free molecule at rest. The edges are from a 2×2×2 mesh through Γ. Electrons that spread over more than a quarter of the atoms are the band's, and give no value. Atoms' charges and spins, lengths and harmonic wavenumbers are r²SCAN's, the last with all but the defect's own atoms held. A free energy adds the ideal gases, those atoms' modes and an O₂'s spin states, less the chosen O's three modes for each O of the film that those atoms include or replace, and no other change in the film's vibrations or edges. To see whether the glass itself had relaxed, each of r²SCAN's forms was undone and relaxed, which can miss a gain. A form one hop away wasn't, and may include one. It's the end of a hop that was recorded, and others may end lower. In, Ga and Zn count as bonded to O, F or N within 2.65, 2.35 and 2.5 Å, and to Cl within 0.35 more. Two anions are bonded within 2.1 Å, or 2.3 with Cl. A metal's count of O leaves out an added O₂. Its bond to O is broken or made if it passes that length by 0.15 Å on both sides. Coordinates are in Å from the middle of the defect's anions, or from the O that has most of a lone hole, as are a form's distances to the chosen site and to other forms. The film's change leaves out any atom that is added or taken out, with its bonds.", "film's_making": "The film is modelled by 8 cubic, periodic and stoichiometric cells of 154 atoms, with no surface and no hydrogen of their own. A learned potential cooled each from a melt, at 10 K/ps from 1,900 to 700 K, at no pressure. r²SCAN relaxed the cells to zero pressure, though a cube keeps a shear stress of about 1 GPa, and aged them: it put a vacancy (neutral, and +2) or a proton at each O, or a hydride beside each metal atom, relaxed, undid that and relaxed again, and kept any form that was over 0.04 eV lower with no O–O or metal–metal bond. A wider search can still find lower ones. A sputtered or ALD film isn't made so, and its structure may differ.", "known_errors": "At 30 sites of ten such defects in three compositions, r²SCAN's search was repeated with up to twice the starts and other random shakes. Of their 55 forms, 51 kept their energy within 0.05 eV. The other four differed by 0.3 to 0.5 eV (20 to 35% of r²SCAN's mean gap), two each way, so a search can miss a lower form. In cells four times as large, relaxed again in r²SCAN at the lower cutoff and with no new search, 55 formation energies moved by 0.13 eV, and 39 levels by 0.12 (root mean squares; both about 9% of that gap). Those of charged added O, of two holes and of two trapped electrons moved by up to 0.5. At the same structures, 16 r²SCAN levels differed in VASP by 0.04 eV, and 47 formation energies by 0.08 (root mean squares; 3 and 6% of that gap).", "lab_check": "No energy or level of this defect in an amorphous film was compared with a measurement, so those and their trends with composition are unchecked. In crystals, the enthalpies of making Zn(OH)₂, GaOOH and In(OH)₃ from their metals' oxides and water vapour were compared with measured ones, at 298 K and with r²SCAN's harmonic modes. HSE06's were 20% off (0.14 eV for each H₂O; a root mean square), within our bar of 0.2 eV, DD-PBE0's 19%, HISS's 18% and r²SCAN's 6%. HSE06's changes between metals were off by 97% of the measured changes (0.2 eV), which misses our bar of 50%, mostly as it binds GaOOH's water too weakly. The other hybrids' were about as far off, and r²SCAN's by 25%.", "cell": {"atoms": "In7 Ga21 Zn42 O84", "side_Å": 12.38, "film's_density_g/cm³": 5.44}, "site": "cell 2, site 152, an O that was chosen beside its cell's widest void", "cell's_gap_eV": {"r²SCAN": 1.45, "HSE06": 2.64, "DD-PBE0": 3.71, "HISS": 3.54, "HSE06, relaxed": 2.67}, "charges": [{"charge": "0", "starting_structures": "177", "it_is": "two hydroxyls", "its_anions": [{"atom": "O", "its_metals_(and_how_many_O_each_has)": "Zn at 2.02 Å (4 O), Zn at 2.12 Å (5 O), In at 2.28 Å (5 O)", "Bader_charge_e": -1.29}, {"atom": "O", "its_metals_(and_how_many_O_each_has)": "Zn at 1.97 Å (4 O), Ga at 1.99 Å (5 O)", "Bader_charge_e": -1.28}], "hydrogen": [{"nearest_O_Å": 0.971, "next_O_Å": 2.02, "between_those_O_Å": 2.93, "nearest_O's_metals": "Zn at 1.97 Å (4 O), Ga at 1.99 Å (5 O)", "other_H_Å": 6.548, "Bader_charge_e": 0.59}, {"nearest_O_Å": 1.001, "next_O_Å": 1.73, "between_those_O_Å": 2.7, "nearest_O's_metals": "Zn at 2.02 Å (4 O), Zn at 2.12 Å (5 O), In at 2.28 Å (5 O)", "other_H_Å": 6.548, "Bader_charge_e": 0.62}], "from_the_chosen_site_Å": 3.01, "film's_change": {"furthest_move": "O by 0.51 Å", "move_over_0.5_Å": "1 O"}, "atoms_within_3.5_Å_xyz": "O -0.12 0.86 0.64; Zn 0.14 -1.00 0.43; Zn 0.66 1.88 -0.74; O -1.10 -1.91 -0.81; O 1.63 0.57 -1.83; Ga -1.76 1.34 1.23; O 1.52 -2.04 -0.62; O -0.02 -1.48 2.33; H 2.53 0.98 0.99; O 2.86 0.05 1.17; O -2.86 -0.05 -1.17; Zn 2.92 -0.55 -0.87; O -2.74 -0.27 1.48; Ga -2.70 -1.58 0.08; Ga 0.22 -2.53 -1.91; O 2.29 2.51 0.23; Ga 0.77 0.16 -3.35", "its_own_atoms'_wavenumbers_cm⁻¹": [3608, 3041, 1122, 1002, 1000, 642, 456, 399, 385, 327, 310, 231], "formation_energy_eV": {"r²SCAN": -1.26, "HSE06": -0.93, "DD-PBE0": -0.98, "HISS": -1.06, "HSE06, relaxed": -0.93}, "to_add_for_a_free_energy_eV": {"against": "0.01 bar of H₂O", "100 °C": 0.84}, "lowest_form_of_the_other_sort": {"it_is": "a whole molecule", "its_anions": [{"atom": "O", "its_metals_(and_how_many_O_each_has)": "Zn at 2.09 Å (4 O)", "Bader_charge_e": -1.27}], "hydrogen": [{"nearest_O_Å": 1.019, "next_O_Å": 1.58, "between_those_O_Å": 2.58, "nearest_O's_metals": "Zn at 2.09 Å (4 O)", "other_H_Å": 1.648, "Bader_charge_e": 0.64}, {"nearest_O_Å": 0.978, "next_O_Å": 1.98, "between_those_O_Å": 2.89, "nearest_O's_metals": "Zn at 2.09 Å (4 O)", "other_H_Å": 1.648, "Bader_charge_e": 0.61}], "from_the_chosen_site_Å": 2.69, "film's_change": {"furthest_move": "O by 0.67 Å", "move_over_0.5_Å": "1 O"}, "atoms_within_3.5_Å_xyz": "O 0.00 0.00 0.00; H 0.87 0.35 0.29; H -0.69 0.74 -0.07; Zn 0.50 -0.97 -1.79; O -1.94 1.61 -0.51; Ga 0.24 -2.09 1.58; O 1.67 -2.09 0.44; O 0.15 -0.61 2.77; O 1.91 0.38 -2.10; O 2.41 0.51 1.52; Ga 1.07 1.07 2.60; O -2.61 -1.14 -1.04; Ga -2.13 0.60 -2.07; O -0.69 0.01 -3.00; O -1.52 -2.51 1.21; O 0.34 2.57 1.94; Zn 1.48 2.28 -1.86; O 0.02 -2.81 -1.78; Zn -1.60 -3.00 -0.71", "its_own_atoms'_wavenumbers_cm⁻¹": [3473, 2674, 1577, 1079, 872, 723, 341, 266, 194], "formation_energy_eV": {"r²SCAN": -0.86, "HSE06": -0.55, "DD-PBE0": -0.6, "HISS": -0.71, "HSE06, relaxed": -0.55}, "to_add_for_a_free_energy_eV": {"against": "0.01 bar of H₂O", "100 °C": 0.84}}}], "two_hydroxyls_over_the_whole_molecule_eV": {"r²SCAN": -0.41, "HSE06": -0.38, "DD-PBE0": -0.38, "HISS": -0.35, "HSE06, relaxed": -0.38}, "note_on_the_runs": "A run of rough relaxations has up to four, with the time of all and the steps of the longest.", "run_times": ["rough r²SCAN relaxations of a search, in our DFT code, 48 runs (154 to 157 atoms): 199 to 1,261 s each on 4 vCPUs (AMD EPYC, Intel Xeon).", "relaxations with a learned potential, and not DFT (157 atoms): 5 s on one shared H100.", "r²SCAN relaxation and single point, in our DFT code, 2 runs (157 atoms): 329 to 361 s each on 8 vCPUs (AMD EPYC 9755).", "single points in HSE06, DD-PBE0, HISS, with the search for lower states, in our DFT code, 2 runs (157 atoms): 40 to 50 s each on one H100.", "HSE06 relaxation and single point, in our DFT code, 2 runs (157 atoms): 33 to 38 s each on one H100.", "r²SCAN force constants by finite differences, in our DFT code, 3 runs (154 to 157 atoms): 246 to 1,221 s each on 8 vCPUs (AMD EPYC, AMD EPYC 9755).", "the molecule H₂O in each method, with its modes, in our DFT code (3 atoms): 207 s on 8 vCPUs (AMD EPYC 9755).", "rough r²SCAN relaxations of a search, in our DFT code (154 atoms): 44 s on 8 vCPUs (AMD EPYC).", "r²SCAN relaxation and single point, in our DFT code (154 atoms): 11 s on one H200.", "single points in HSE06, DD-PBE0, HISS, with the search for lower states, in our DFT code (154 atoms): 33 s on one H200.", "HSE06 relaxation and single point, in our DFT code (154 atoms): 37 s on one H200.", "single points in r²SCAN, HSE06, DD-PBE0, HISS, with the search for lower states, in our DFT code (154 atoms): 103 s on one H200.", "single points in HSE06, with the search for lower states, in our DFT code (154 atoms): 30 s on one H200."]}